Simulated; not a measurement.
{"formula": "Sr2Zn2O2TeS", "space_group": "P3m1", "property": "refractive index and optical absorption", "method": {"name": "r²SCAN with spin–orbit coupling, by independent particles, with the shift that would give HSE06's gap without the coupling, and without excitons, local fields or phonons", "program": "our DFT code", "known_error": "In our tests it missed 15 measured gaps of compounds of Tl, Pb or Bi by 0.4 eV on average, mostly too low, and eight refractive indices were 4% too high."}, "notes": ["Each transition is smeared by 0.1 eV, which limits how well an onset is placed.", "The onsets share the error of HSE06's gap. In our tests on 150 semiconductors to which it gave 1 to 4 eV, HSE06 missed the measured gap by 0.3 eV on average, and was up to about 1 eV too narrow in ionic ones.", "The remaining notes are on the crystal's structure and ground state.", "The gap of an oxide of Zn, Cd, In or tetravalent Sn in r²SCAN is often half the real one.", "With spin–orbit coupling a gap in r²SCAN is usually too narrow, so it needn't be nearer the real one than the gap without."], "caution": "Some of these results are doubtful; see the notes after them.", "structure": {"cell": {"a": 4.063, "c": 11.906}, "sites": [["Sr", "1a", 0, 0, 0], ["Sr", "1b", "1/3", "2/3", 0.4688], ["Zn", "1c", "2/3", "1/3", 0.2556], ["Zn", "1c", "2/3", "1/3", 0.7865], ["O", "1c", "2/3", "1/3", 0.4139], ["O", "1c", "2/3", "1/3", 0.9453], ["Te", "1a", 0, 0, 0.6895], ["S", "1b", "1/3", "2/3", 0.1912]], "relaxed_in": "r²SCAN", "starting_structure": "a calculated one from the Open Quantum Materials Database"}, "values": {"refractive_index_at_long_wavelengths": 2.22, "electronic_permittivity": 4.95, "refractive_index_at_589_nm": 2.33, "refractive_index_at_589_nm_by_polarisation": {"across c": 2.4, "along c": 2.19}, "birefringence_at_long_wavelengths": 0.164, "birefringence_at_589_nm": 0.206, "abbe_number": null, "onset_of_direct_absorption_at_1_per_μm_eV": 3.15, "onset_above_band_gap_eV": 1.82, "onset_of_direct_absorption_at_10_per_μm_eV": 3.86, "direct_absorption_at_589_nm_per_μm": 0.14, "efficiency_of_an_ideal_solar_cell_0.5_μm_thick_by_direct_absorption_percent": 3.9}, "ground_state": {"method": "r²SCAN", "program": "our DFT code", "energy_above_hull_meV_per_atom": 26, "magnetic_order": "none"}, "repeats": [{"of": "an absorption spectrum with spin–orbit coupling", "report": ["Where the record gives no value, any figure that this repeat has for it isn't a value either.", "Optical spectrum by independent particles, in VASP with r²SCAN and spin–orbit coupling, on the structure that r²SCAN relaxed in our DFT code, without excitons, local fields or phonons. It takes from our DFT code what the highest bands add to ε₁. Our own scripts give it the same shift.", "At our DFT code's k-points, r²SCAN's band gap with the coupling is 0.84 eV and its least direct gap 0.85 eV, against 0.86 and 0.86 eV in our DFT code.", "It gives: band gap, 1.32 eV; excess of the least direct gap over the band gap, 0.00 eV; electronic permittivity by independent particles, 4.95; long-wave birefringence by independent particles, 0.161.", "In VASP, light of 589 nm lies above the direct gap.", "Above the gap VASP's k-mesh is too coarse for these to count: photon energy at which absorption reaches 1 per μm, 3.31 eV; height of the onset of absorption above the band gap, 1.99 eV; spread of the onset of absorption between polarisations, 0.09 eV; absorption coefficient at 589 nm, 0.17 per μm; limiting solar efficiency of a film 500 nm thick, 3.5%; refractive index at 589 nm, 2.33; birefringence at 589 nm, 0.197.", "The gap in HSE06, which sets the shift, wasn't repeated, and nor was the spectrum above the gap, for which VASP's k-mesh is too coarse."]}], "notes_on_the_results": {"notes": ["Every transition is moved up by 0.48 eV, which without the coupling would make the least direct gap 1.61 eV, as in HSE06. The coupling narrows r²SCAN's least direct gap by 0.27 eV, to 0.86 eV, which the shift makes 1.34 eV. It narrows r²SCAN's band gap by 0.27 eV, and the same change turns the 1.61 eV in HSE06 into 1.34 eV.", "Direct absorption that is under 1 per μm, but can still matter in a thick piece, begins at the least direct gap of 1.34 eV.", "The polarisations' onsets lie close together: their spread, from where one reaches 1 per μm to where all do, is 0.08 eV.", "Up to 8 eV, the mean ε₂, smoothed, has peaks of 6.7 at 5.2 eV and 7.8 at 6.3 eV.", "Light of 589 nm lies above the direct gap, so the index there is the real part of a complex one, which we haven't tested and which can change fast with the wavelength. The mean index rises by 0.0875 from 656 to 486 nm, for an Abbe number of 15.2, which doesn't count, since the crystal absorbs at or near those wavelengths.", "Sunlight (AM1.5G) offers 35.0 mA/cm² above the band gap of 1.34 eV, of which a film 500 nm thick on a mirror, with no reflection at its front, absorbs 4.3. With only the radiative loss of a perfect absorber with that gap, a film's efficiency would be 3.9%.", "Without the coupling, by the same functional and shift, absorption would reach 1 per μm at 3.33 eV, which is 1.72 eV above its band gap of 1.61 eV; the spread between polarisations would be 0.30 eV; at 589 nm the absorption would be 0.09 per μm and the index 2.33; a film's efficiency would be 3.6%."]}, "run_times": {"this_property": ["Our DFT code, r²SCAN single point (8 atoms, 72 k-points): 7 s on 4 vCPUs (AMD EPYC).", "Our DFT code, HSE06 single point with band energies (8 atoms, 144 k-points, bands at 1 k-point): 34 s on 16 vCPUs (AMD EPYC).", "Our DFT code, r²SCAN+SOC single point with band energies (8 atoms, 72 k-points, with a search for the band edges over many further k-points): 10 s on 16 vCPUs (AMD EPYC).", "Our DFT code, r²SCAN+SOC single point with independent-particle optics (8 atoms, 144 k-points, 9,216-point k-mesh for the optics, 86 empty bands): 47 min on 16 vCPUs (AMD EPYC).", "Our DFT code, r²SCAN single point with independent-particle optics (8 atoms, 144 k-points, 9,216-point k-mesh for the optics, 43 empty bands): 4.2 min on 16 vCPUs (AMD EPYC).", "Our DFT code, r²SCAN single point with independent-particle optics (8 atoms, 144 k-points, 43 empty bands): 2.9 min on 4 vCPUs (AMD EPYC).", "Together these used 14 vCPU-hours."]}}